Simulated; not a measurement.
{"formula": "RbMnO4", "space_group": "Pnma", "property": "large polarons", "method": {"name": "r²SCAN, by Fröhlich's model and Feynman's solution of it, from the band masses, the Born charges and the vibrations at Γ", "program": "dft", "known_error": "In our tests on six simple semiconductors and halides, the electrons' coupling lay within 20% of the value that follows from measurements in five (listed by Devreese, arXiv:cond-mat/0004497) and was half of it in CuCl (whose measured phonon we took from memory), and holes, edges of d or f bands and compounds of Pb, Bi or Po weren't tested."}, "notes": ["Masses are in electron masses, at the polar phonons' energy from each band edge, and α is the Fröhlich coupling. The model leaves out short-range forces, which can trap a carrier whatever its α.", "Here k is in the reciprocal vectors of the cell that is given.", "The remaining notes are on the crystal's structure and ground state.", "The gap in r²SCAN is typically 20 to 30% too narrow, by our tests."], "caution": "Some of these results are doubtful; see the notes after them.", "values": {"electron_frohlich_coupling": null, "electron_polaron_binding_meV": null, "electron_polaron_mass_m_e": null, "hole_frohlich_coupling": null, "hole_polaron_binding_meV": null, "hole_polaron_mass_m_e": null, "mean_longitudinal_polar_phonon_meV": null}, "structure": {"cell": {"a": 9.574, "b": 5.62, "c": 7.626}, "sites": [["Rb", "4c", 0.1904, 0.25, 0.1513], ["Mn", "4c", 0.0467, 0.25, 0.7058], ["O", "4c", 0.1427, 0.25, 0.5354], ["O", "4c", 0.3855, 0.25, 0.8469], ["O", "8d", 0.0795, 0.0185, 0.8203]], "relaxed_in": "r²SCAN", "starting_structure": "a measured one from the Crystallography Open Database"}, "ground_state": {"method": "r²SCAN", "program": "dft", "energy_above_hull_meV_per_atom": 12, "magnetic_order": "none"}, "notes_on_the_results": {"notes": ["A polar vibration is so soft that the coupling depends on small errors in the forces. The lowest polar one lies at 34 cm⁻¹, and its kinetic energy is 58% O and 32% Rb. Adding (2.5 meV)² to the square of each vibration's energy changes the coupling by more than our limit of 8%.", "ε∞ is 2.76 and ε₀ is too large to be sure of, and 1/ε∞ − 1/ε₀, as a mean over directions, is 0.220. The longitudinal polar modes that screen most lie between 6 and 125 meV. One mean stands for them only roughly. Of all this, only ε∞ counts as a value.", "Electrons, at Γ: the conductivity mass is 2.9, and α uses ⟨√m⟩² = 3.0. Summed over the polar modes, α is 12.37, and with a mean phonon of 15 meV the length √(ħ/2mω) is 9.1 Å. The polaron is bound by 296 meV, and its mass is 1300. The polaron's binding and mass are unsure, since so strongly coupled a carrier may well trap itself and hop, which a large polaron's model doesn't describe. Another valley at the zone-boundary point k = (0, 0.5, 0.5), 0.06 eV further from the gap, is left out. None of these numbers for the electrons counts as a value, since they rest on that soft vibration.", "Holes, at the zone-boundary point k = (0, 0, 0.5): the conductivity mass is 6.0, and α uses ⟨√m⟩² = 7.2, over 2 bands. Summed over the polar modes, α is 19.05, and with a mean phonon of 16 meV the length √(ħ/2mω) is 5.8 Å. The polaron is bound by 647 meV, and its mass is 54000. With the band's anisotropy, the coupling is taken to add to the polaron's mass as α = 26.42 would in a round band. The bands' mixing, which is left out, would make the polaron heavier. By direction and band, the masses run from about 2.0 to 36 or more, so one mass stands for them only roughly. The polaron's binding and mass are unsure, since so strongly coupled a carrier may well trap itself and hop, which a large polaron's model doesn't describe. None of these numbers for the holes counts as a value, since they rest on that soft vibration.", "The lowest vibration at Γ, at 14 cm⁻¹, is too near zero to tell whether the crystal would distort."]}, "run_times": {"this_property": ["r²SCAN DFPT Γ-point phonons, permittivity and Born charges with their ground state (24 atoms, 54 k-points, further k-points of its own for the field's response): 83 s on 16 vCPUs (AMD EPYC).", "r²SCAN single point with band energies, 2 runs (24 atoms, 24 k-points, bands at 56 k-points): 12 to 13 s each on 16 vCPUs (AMD EPYC).", "r²SCAN single point with band energies, 3 runs (24 atoms, 24 k-points): from 15 s (bands at 11 k-points) to 18 s (bands at 14 k-points) on 4 vCPUs (AMD EPYC), summing to 49 s.", "Together these used 32 vCPU-minutes."]}}